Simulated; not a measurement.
{"material": "HfO2 with N on 1.56% of the anion sites and F on 1.56% of the anion sites, stress-free", "series": ["Fluorite oxides with 1 N on anion sites and 1 F on anion sites, in a cell of 32 formula units, stress-free: the host changes", "HfO2 with 1 N on anion sites and 1 X on anion sites, in a cell of 32 formula units, stress-free: the element X changes", "HfO2 with n N on anion sites and n F on anion sites, in a cell of 32 formula units, stress-free: the number n changes"], "method": "Plane-wave PAW DFT in our DFT code, with static nuclei, in a neutral periodic cell of 32 formula units, Hf32O62NF. Structures were searched with the learned potential PET-MAD, which also proposed the steps, and relaxed on r²SCAN+rVV10's forces at the k-point (¼, ¼, ¼). Values in r²SCAN, PBEsol and LDA are each relaxed again in that functional, on its own lattice, and HSE06's are single points on the r²SCAN+rVV10 structures. Energies, gaps and charges are taken on four k-points that include Γ, after a search for lower electronic states, which also tries spin in the main method, and in the others if the gap is narrow. A gap is between the last filled and the first empty level there, a defect's included. The smooth cutoff is centred at 570 eV, or 510 eV in HSE06. The cell's edges are free and its angles held. The polar phase's long axis is a, its polar and spacer layers alternate along b, and its polar axis is c. Space groups are those of the pure oxides. The starting state was tested for a plateau by relaxing its atoms further, towards 0.001 eV/Å, and then its cell if they moved, and any fall of over 0.5 meV per formula unit was kept. The reversed states and any minimum on a route weren't tested so. Coordinations are Hoppe's effective ones, with their weighted bond lengths. The dopants' and vacancies' sites aren't searched again in the reversed state, so it can differ in energy. Uniform reversal is a climbing elastic band on which the rows of anions along c are held in step, as is the ions' net shift along a and b. The atoms are otherwise free. A barrier is its top over the starting state. That top wasn't tested for a second unstable direction, so a lower way may lie beside it. The polarisation is half the charge that a reversal moves along c, by Berry phases. Those phases, and the images' and the reversed state's energies, are at (¼, ¼, ¼). The steepest slope is the field along c at which the band's own path would run downhill throughout. Nothing is relaxed in a field, so it only estimates the intrinsic coercive field. Real films switch by nuclei and moving walls, at lower fields. The free path holds no atoms, and its barrier depends on the cell's size. It was searched with PET-MAD, on which its way between the saddles rests. The other methods have only the saddle that is highest in the main one.", "known_errors": ["The checks against measurements give mean differences, for r²SCAN+rVV10 unless another method is named. Our marks were set beforehand. A value's is in brackets, and changes between compositions or stresses have to be within 50% of their size, with 80% going the right way.", "The polarisation by the tetragonal route, against spontaneous ones inferred from Y-doped HfO2 films: 12% off on 3 values (mark 20%). This met our marks.", "That polarisation, against √3 times the remanent one of (111) HfO2 films with Ce, Y or Zr: 2.1 times as large on 5 values (mark 20%); the changes are 46% off; 2 of 2 go the right way. This missed our marks. A remanent value counts only the part of a film that is polar and switches.", "The steepest slope of a uniform reversal's energy against its polarisation, on the route where it's least, against the coercive fields along c of (111) HfO2 films with Ce, Y or Zr: 7.7 times as large on 5 values (mark 50%). This missed our marks. Films switch by nuclei and moving walls.", "Barriers have no measured values. Other dopants weren't checked, nor the effects of vacancies or strain.", "VASP's r²SCAN+rVV10 differs by 4% on 22 barriers (of 74 meV per formula unit on average).", "In undoped crystals, on 24 barriers (of 106 meV per formula unit on average), the differences from the RPA are 5% for r²SCAN+rVV10, 7% for r²SCAN, 5% for PBEsol, 9% for LDA and 12% for HSE06.", "The free path is searched twice, the second time harder, and the lower sound one is kept. ", "Our DFT code warns that the Berry phases' mesh is coarse, but 2×2×4 k-points changed 15 polarisations by 0.3% at most.", "Another quasi-random arrangement of the dopants changed 48 uniform barriers by 11% on average, and 37 meV per formula unit at most."], "starting_state": {"r²SCAN+rVV10": {"a_b_c_A": [5.232, 5.023, 5.052], "volume_per_cation_site_A3": 33.19, "by_element": {"Hf": {"coordination": 6.8, "bond_A": 2.133, "bader_charge_e": 2.73}, "O": {"coordination": 3.4, "bond_A": 2.131, "bader_charge_e": -1.37}, "N": {"coordination": 4.0, "bond_A": 2.103, "bader_charge_e": -1.72}, "F": {"coordination": 3.0, "bond_A": 2.24, "bader_charge_e": -0.82}}, "mean_anion_shifts_from_fluorite_A": {"tetragonal_along_a": 0.349, "polar_along_c": 0.283, "antipolar_along_c": 0.283}}, "gap_eV": {"r²SCAN+rVV10": 4.61, "HSE06": 5.67}}, "uniform_reversal": {"by the tetragonal structure": {"motion": "The threefold oxygens go back through their fluorite sites, and the same layers end polar.", "barrier_meV_per_formula_unit": {"r²SCAN+rVV10": 86.1, "r²SCAN": 86.0, "PBEsol": 80.4, "LDA": 78.2, "HSE06": 81.4}, "polarisation_uC_per_cm2": {"r²SCAN+rVV10": 52.2, "r²SCAN": 50.6, "PBEsol": 52.7, "LDA": 55.1}, "steepest_slope_as_a_field_there_and_back_MV_per_cm": {"r²SCAN+rVV10": [19.7, 18.4], "r²SCAN": [19.4, 17.7], "PBEsol": [19.2, 17.8], "LDA": [19.0, 17.8]}, "reversed_state's_energy_meV_per_formula_unit": {"r²SCAN+rVV10": 2.3, "r²SCAN": 2.1, "PBEsol": 2.1, "LDA": 2.3}, "r²SCAN+rVV10": {"band": "It began as a straight one by the undistorted tetragonal structure, since a band by way of the relaxed tetragonal minimum was higher.", "anions'_mean_travel_against_the_cations_A": 0.565, "effective_charge_of_an_anion_over_that_travel_e": -1.91, "images": {"charge_switched_uC_per_cm2": [0.0, 6.9, 13.6, 20.5, 28.4, 37.2, 51.4, 65.1, 75.1, 83.4, 90.7, 97.5, 104.4], "energy_meV_per_formula_unit": [0.0, 9.9, 33.6, 61.0, 80.7, 86.1, 83.6, 84.7, 80.0, 61.7, 35.3, 12.1, 2.3], "largest_force_left_eV_per_A": 0.03}}, "top": {"r²SCAN+rVV10": {"a_b_c_A": [5.192, 5.054, 5.056], "volume_per_cation_site_A3": 33.17, "by_element": {"Hf": {"coordination": 6.4, "bond_A": 2.131, "bader_charge_e": 2.73}, "O": {"coordination": 3.2, "bond_A": 2.13, "bader_charge_e": -1.37}, "N": {"coordination": 3.9, "bond_A": 2.103, "bader_charge_e": -1.74}, "F": {"coordination": 2.9, "bond_A": 2.236, "bader_charge_e": -0.82}}, "mean_anion_shifts_from_fluorite_A": {"tetragonal_along_a": 0.28, "polar_along_c": 0.074, "antipolar_along_c": 0.044}}, "gap_eV": {"r²SCAN+rVV10": 4.8, "HSE06": 5.85}}}, "with the layers changing roles": {"motion": "The spacer layers turn polar as the polar ones turn into spacers. Halfway is the Pbcn structure, or the tetragonal one where the antipolar shift vanishes.", "barrier_meV_per_formula_unit": {"r²SCAN+rVV10": 102.9, "r²SCAN": 76.6, "PBEsol": 99.9, "LDA": 142.9, "HSE06": 64.8}, "HSE06_along_the_band": {"about": "The r²SCAN+rVV10 top is image 8, where the start is 0. HSE06 was run on each inner image whose r²SCAN+rVV10 energy over the start is positive and exceeds 80% of HSE06's at that top, and its highest counts as its top. Its own path wasn't relaxed.", "energy_by_image_meV_per_formula_unit": {"2": 36.7, "3": 53.1, "4": 50.2, "5": 25.6, "6": 7.4, "7": 32.1, "8": 61.4, "9": 64.8, "10": 52.7}}, "another_way": "In r²SCAN+rVV10 this band keeps an antipolar shift halfway, as the Pbcn structure does. A second band to the same state, begun by the tetragonal structure, has a barrier of 92.4 meV per formula unit. So this route's other values aren't for the lowest way to that state.", "polarisation_uC_per_cm2": {"r²SCAN+rVV10": 53.0, "r²SCAN": 51.1, "PBEsol": 53.4, "LDA": 55.9}, "steepest_slope_as_a_field_there_and_back_MV_per_cm": {"r²SCAN+rVV10": [18.0, 14.5], "r²SCAN": [21.6, 15.6], "PBEsol": [17.2, 13.5], "LDA": [22.6, 18.1]}, "reversed_state's_energy_meV_per_formula_unit": {"r²SCAN+rVV10": 26.1, "r²SCAN": 25.9, "PBEsol": 26.8, "LDA": 27.5}, "antipolar_shift_near_halfway_A": {"r²SCAN+rVV10": 0.4, "r²SCAN": 0.4, "PBEsol": 0.4, "LDA": 0.34}, "r²SCAN+rVV10": {"anions'_mean_travel_against_the_cations_A": 0.566, "effective_charge_of_an_anion_over_that_travel_e": -1.94, "images": {"charge_switched_uC_per_cm2": [0.0, 10.4, 21.4, 31.0, 38.9, 47.8, 53.4, 58.4, 67.8, 75.8, 85.0, 96.0, 106.1], "energy_meV_per_formula_unit": [0.0, 18.0, 57.8, 86.3, 95.1, 84.8, 75.8, 89.3, 103.0, 95.0, 71.5, 40.2, 26.1], "largest_force_left_eV_per_A": 0.03}}, "top": {"r²SCAN+rVV10": {"a_b_c_A": [5.495, 5.003, 5.12], "volume_per_cation_site_A3": 35.19, "by_element": {"Hf": {"coordination": 5.8, "bond_A": 2.087, "bader_charge_e": 2.73}, "O": {"coordination": 2.9, "bond_A": 2.087, "bader_charge_e": -1.37}, "N": {"coordination": 3.0, "bond_A": 2.03, "bader_charge_e": -1.73}, "F": {"coordination": 2.9, "bond_A": 2.225, "bader_charge_e": -0.82}}, "mean_anion_shifts_from_fluorite_A": {"tetragonal_along_a": 0.473, "polar_along_c": -0.088, "antipolar_along_c": 0.306}}, "gap_eV": {"r²SCAN+rVV10": 4.86, "HSE06": 5.86}}}, "across the cation planes": {"motion": "The threefold oxygens go on through a plane of cations, by the Pbcm structure. That moves charge the opposite way to the other two routes.", "barrier_meV_per_formula_unit": {"r²SCAN+rVV10": 163.7, "r²SCAN": 176.3, "PBEsol": 162.6, "LDA": 159.6, "HSE06": 191.9}, "polarisation_uC_per_cm2": {"r²SCAN+rVV10": 67.3, "r²SCAN": 68.5, "PBEsol": 67.0, "LDA": 66.8}, "steepest_slope_as_a_field_there_and_back_MV_per_cm": {"r²SCAN+rVV10": [19.3, 19.3], "r²SCAN": [20.1, 20.1], "PBEsol": [21.0, 20.8], "LDA": [20.9, 21.5]}, "reversed_state's_energy_meV_per_formula_unit": {"r²SCAN+rVV10": 3.3, "r²SCAN": 3.4, "PBEsol": 3.2, "LDA": 3.2}, "r²SCAN+rVV10": {"anions'_mean_travel_against_the_cations_A": 0.694, "effective_charge_of_an_anion_over_that_travel_e": -2.01, "images": {"charge_switched_uC_per_cm2": [0.0, 8.4, 19.5, 33.1, 49.7, 69.7, 86.9, 101.9, 115.1, 126.3, 134.7], "energy_meV_per_formula_unit": [0.0, 11.5, 48.2, 102.0, 148.9, 163.5, 148.7, 103.7, 51.3, 15.2, 3.3], "largest_force_left_eV_per_A": 0.08}}, "top": {"r²SCAN+rVV10": {"a_b_c_A": [5.245, 4.951, 4.997], "volume_per_cation_site_A3": 32.44, "by_element": {"Hf": {"coordination": 6.3, "bond_A": 2.12, "bader_charge_e": 2.71}, "O": {"coordination": 3.2, "bond_A": 2.111, "bader_charge_e": -1.36}, "N": {"coordination": 4.0, "bond_A": 2.084, "bader_charge_e": -1.7}, "F": {"coordination": 2.4, "bond_A": 2.205, "bader_charge_e": -0.82}}, "mean_anion_shifts_from_fluorite_A": {"tetragonal_along_a": 0.38, "polar_along_c": 0.636, "antipolar_along_c": 0.635}}, "gap_eV": {"r²SCAN+rVV10": 4.43, "HSE06": 5.43}}}}, "easiest_uniform_route": {"r²SCAN+rVV10": "by the tetragonal structure", "r²SCAN": "with the layers changing roles", "PBEsol": "by the tetragonal structure", "LDA": "by the tetragonal structure", "HSE06": "with the layers changing roles", "note": "r²SCAN+rVV10 counts the second band with the layers changing roles. The other methods have only the first bands."}, "lowest_free_path_found": {"search": "PET-MAD relaxed 14 paths, towards 3 reversed states. The one that was kept, by its r²SCAN+rVV10 top, began as the route across the cation planes, taken by single rows of oxygen. It has 5 high summits in PET-MAD, of which r²SCAN+rVV10 refined 1. No path began from the second, lower band with the layers changing roles, which might have led to a lower one.", "barrier_meV_per_formula_unit": {"r²SCAN+rVV10": 58.9, "r²SCAN": 63.1, "PBEsol": 57.6, "LDA": 57.5, "HSE06": 68.7}, "PET-MAD": {"deepest_well_on_the_way_under_both_polar_states_meV_per_formula_unit": 14}, "r²SCAN+rVV10": {"barrier_eV_per_cell": 1.88, "barrier_over_the_lowest_uniform_one": 0.68, "rows_of_oxygen_at_the_top": {"under a fifth of the way": 5, "on their way": 3, "over four fifths of the way": 0}}, "top": {"r²SCAN+rVV10": {"a_b_c_A": [5.226, 4.994, 5.048], "volume_per_cation_site_A3": 32.93, "by_element": {"Hf": {"coordination": 6.7, "bond_A": 2.13, "bader_charge_e": 2.72}, "O": {"coordination": 3.4, "bond_A": 2.125, "bader_charge_e": -1.36}, "N": {"coordination": 4.0, "bond_A": 2.12, "bader_charge_e": -1.72}, "F": {"coordination": 2.9, "bond_A": 2.255, "bader_charge_e": -0.82}}, "mean_anion_shifts_from_fluorite_A": {"tetragonal_along_a": 0.35, "polar_along_c": 0.452, "antipolar_along_c": 0.456}}, "gap_eV": {"r²SCAN+rVV10": 4.57, "HSE06": 5.63}}}, "changes": {"from": "HfO2, stress-free", "the barrier to uniform reversal by the tetragonal structure, in meV per formula unit": {"r²SCAN+rVV10": 0.5, "r²SCAN": 1.4, "PBEsol": 0.6, "LDA": -0.7, "HSE06": 1.2, "methods_agree_on_the_sign": "too close to tell"}, "the barrier to uniform reversal with the layers changing roles, in meV per formula unit": {"r²SCAN+rVV10": 10.1, "r²SCAN": 11.1, "PBEsol": 9.6, "LDA": 8.3, "HSE06": 12.8, "methods_agree_on_the_sign": "yes"}, "the barrier to uniform reversal across the cation planes, in meV per formula unit": {"r²SCAN+rVV10": -4.0, "r²SCAN": -5.7, "PBEsol": -7.9, "LDA": -6.6, "HSE06": -8.2, "methods_agree_on_the_sign": "yes"}, "the barrier on the lowest free path found, in meV per formula unit": {"r²SCAN+rVV10": -2.0, "r²SCAN": -2.3, "PBEsol": -2.4, "LDA": -2.2, "methods_agree_on_the_sign": "too close to tell"}, "the polarisation that reverses by the tetragonal structure, in μC/cm²": {"r²SCAN+rVV10": -1.7, "r²SCAN": -1.6, "PBEsol": -1.7, "LDA": -1.8, "methods_agree_on_the_sign": "yes"}, "the polarisation that reverses across the cation planes, in μC/cm²": {"r²SCAN+rVV10": -0.9, "r²SCAN": -0.8, "PBEsol": -0.7, "LDA": -0.6, "methods_agree_on_the_sign": "yes"}}, "r²SCAN+rVV10_structure_at_the_top_by_the_tetragonal_structure": {"cell_A": [[10.384, 0.0, 0.0], [0.0, 10.107, 0.0], [0.0, 0.0, 10.112]], "fractional_positions": {"Hf": "0.0029 0.0000 0.0177; 0.0043 0.0029 0.5114; 0.9965 0.2527 0.2649; 0.9974 0.2518 0.7628; 0.0021 0.5031 0.0147; 0.0041 0.5049 0.5096; 0.9982 0.7463 0.2660; 0.9981 0.7488 0.7638; 0.2477 0.0017 0.2635; 0.2451 0.9986 0.7591; 0.2491 0.2396 0.0040; 0.2535 0.2489 0.5121; 0.2349 0.5153 0.2756; 0.2448 0.5022 0.7629; 0.2551 0.7488 0.0125; 0.2507 0.7467 0.5096; 0.5043 0.0007 0.0147; 0.5022 0.9972 0.5161; 0.5022 0.2441 0.2708; 0.4964 0.2489 0.7643; 0.5067 0.5064 0.0097; 0.5025 0.4990 0.5131; 0.4981 0.7465 0.2640; 0.4960 0.7476 0.7613; 0.7481 0.9998 0.2656; 0.7490 0.0015 0.7642; 0.7532 0.2478 0.0124; 0.7541 0.2476 0.5161; 0.7441 0.5008 0.2655; 0.7493 0.5016 0.7640; 0.7549 0.7512 0.0142; 0.7539 0.7485 0.5157", "O": "0.1504 0.1304 0.1410; 0.1011 0.1314 0.3900; 0.1497 0.1327 0.6413; 0.1013 0.1303 0.8927; 0.0917 0.3856 0.1511; 0.1509 0.3771 0.3983; 0.0950 0.3865 0.6498; 0.1543 0.3801 0.8984; 0.1467 0.6318 0.1370; 0.1504 0.6366 0.6489; 0.1017 0.6285 0.8924; 0.0970 0.8833 0.1525; 0.1573 0.8904 0.4042; 0.0936 0.8861 0.6512; 0.1566 0.8815 0.8992; 0.4002 0.1273 0.1395; 0.3531 0.1211 0.3914; 0.3998 0.1197 0.6418; 0.3505 0.1142 0.8896; 0.4011 0.3699 0.3945; 0.3453 0.3675 0.6498; 0.4049 0.3625 0.9080; 0.3966 0.6154 0.1432; 0.3581 0.6221 0.3929; 0.3987 0.6178 0.6415; 0.3530 0.6172 0.8918; 0.3469 0.8686 0.1495; 0.4049 0.8677 0.3987; 0.3468 0.8675 0.6496; 0.4083 0.8637 0.9021; 0.6510 0.1304 0.1433; 0.6026 0.1235 0.3925; 0.6493 0.1279 0.6419; 0.6005 0.1327 0.8928; 0.5826 0.3846 0.1525; 0.6513 0.3752 0.3982; 0.5951 0.3804 0.6499; 0.6550 0.3860 0.9018; 0.6482 0.6302 0.1408; 0.6023 0.6250 0.3911; 0.6489 0.6277 0.6415; 0.6036 0.6345 0.8910; 0.5957 0.8822 0.1508; 0.6545 0.8775 0.3988; 0.5968 0.8796 0.6496; 0.6572 0.8871 0.9025; 0.9006 0.1232 0.1416; 0.8515 0.1208 0.3926; 0.9003 0.1198 0.6422; 0.8516 0.1206 0.8916; 0.8392 0.3689 0.1491; 0.9007 0.3707 0.3988; 0.8440 0.3645 0.6526; 0.9045 0.3690 0.8996; 0.8971 0.6215 0.1420; 0.8496 0.6210 0.3914; 0.8994 0.6191 0.6420; 0.8516 0.6216 0.8916; 0.8465 0.8722 0.1480; 0.9045 0.8688 0.4007; 0.8451 0.8655 0.6531; 0.9070 0.8675 0.9020", "N": "0.1077 0.6312 0.3919", "F": "0.3314 0.3657 0.1514"}}, "run_times": ["tighter r²SCAN+rVV10 relaxations of the phases in our DFT code, 5 runs (96 atoms): 76 to 115 s each on 8 vCPUs (AMD EPYC 9755).", "one route's r²SCAN+rVV10 relaxations and elastic bands in our DFT code, with starts and steps from PET-MAD, 5 runs (96 atoms): 647 to 993 s each on 8 vCPUs (AMD EPYC 9755, Intel Xeon 6975P-C).", "a search for paths with PET-MAD, and its r²SCAN+rVV10 saddles in our DFT code, 2 runs (96 atoms): 975 to 2,275 s each on 16 vCPUs (Intel Xeon 6975P-C, Intel Xeon Platinum 8375C).", "r²SCAN+rVV10 single points in our DFT code, with a search for lower electronic states and Bader charges (96 atoms): 2,032 s on 8 vCPUs (AMD EPYC 9755).", "the phases, bands and saddle relaxed again in r²SCAN, in our DFT code, with steps from PET-MAD (96 atoms): 2,401 s on 8 vCPUs (AMD EPYC 9755).", "tighter r²SCAN relaxations of the phases in our DFT code (96 atoms): 247 s on 8 vCPUs (AMD EPYC 9755).", "r²SCAN single points in our DFT code, with a search for lower electronic states (96 atoms): 1,095 s on 8 vCPUs (AMD EPYC 9755).", "the phases, bands and saddle relaxed again in PBEsol, in our DFT code, with steps from PET-MAD (96 atoms): 2,472 s on 8 vCPUs (AMD EPYC 9755).", "tighter PBEsol relaxations of the phases in our DFT code (96 atoms): 430 s on 8 vCPUs (AMD EPYC 9755).", "PBEsol single points in our DFT code, with a search for lower electronic states (96 atoms): 343 s on 8 vCPUs (AMD EPYC 9755).", "the phases, bands and saddle relaxed again in LDA, in our DFT code, with steps from PET-MAD (96 atoms): 3,327 s on 8 vCPUs (AMD EPYC 9755).", "tighter LDA relaxations of the phases in our DFT code (96 atoms): 229 s on 8 vCPUs (AMD EPYC 9755).", "LDA single points in our DFT code, with a search for lower electronic states (96 atoms): 252 s on 8 vCPUs (AMD EPYC 9755).", "HSE06 single points in our DFT code, with a search for lower electronic states, 2 runs (96 atoms): 82 to 83 s each on one H100.", "r²SCAN+rVV10 single points in our DFT code, with a search for lower electronic states and Berry phases (96 atoms): 3,109 s on 8 vCPUs (AMD EPYC 9755).", "r²SCAN single points in our DFT code, with a search for lower electronic states and Berry phases (96 atoms): 2,662 s on 8 vCPUs (AMD EPYC 9755).", "PBEsol single points in our DFT code, with a search for lower electronic states and Berry phases (96 atoms): 734 s on 8 vCPUs (AMD EPYC 9755).", "LDA single points in our DFT code, with a search for lower electronic states and Berry phases (96 atoms): 977 s on 8 vCPUs (AMD EPYC 9755).", "r²SCAN+rVV10 single points in our DFT code, with a search for lower electronic states (96 atoms): 231 s on 8 vCPUs (AMD EPYC 9755)."]}